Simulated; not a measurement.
{"formula": "NbRh4Pt2", "space_group": "P1", "property": "Bader charges", "method": {"name": "r²SCAN, with Bader's analysis of the density", "program": "our DFT code", "known_error": "In our tests on over 100 crystals, our DFT code's and VASP's mean charges of an element differed by 0.01 e in the median, and by about 0.3 e at most, in perchlorates, where our DFT code's match a calculation with all the electrons."}, "notes": ["Sites are numbered by element in the order of the structure's list, and are given only where an element's atoms differ by 0.05 e or more.", "A Bader charge is not an oxidation state: in a salt it's usually smaller, and in an alloy it also counts how the atoms share the space.", "Our own script averages the atoms' charges, and gives any maximum of the density on a bond between two like atoms of a non-metal or metalloid to those atoms.", "Electrons between the atoms, as in an electride, count as an atom's unless the density has a maximum there.", "The values leave out spin–orbit coupling."], "values": {"mean_charges_e": {"Nb": 1.57, "Rh": -0.17, "Pt": -0.45}, "charges_of_unlike_sites_e": {"Rh1": -0.2, "Rh2": -0.14, "Rh3": -0.22, "Rh4": -0.07, "Rh5": -0.25, "Rh6": -0.17, "Rh7": -0.14, "Rh8": -0.15, "Pt1": -0.48, "Pt2": -0.47, "Pt3": -0.5, "Pt4": -0.36}, "mean_basin_volumes_Å3": {"Nb": 11.6, "Rh": 14.5, "Pt": 16.4}}, "structure": {"cell": {"a": 5.265, "b": 6.507, "c": 7.051, "alpha": 64.94, "beta": 70.92, "gamma": 75.85}, "sites": [["Nb", "1a", 0, 0, 0], ["Nb", "1a", 0.19, 0.7647, 0.5509], ["Rh", "1a", 0.1435, 0.5781, 0.2961], ["Rh", "1a", 0.289, 0.1393, 0.5779], ["Rh", "1a", 0.484, 0.904, 0.123], ["Rh", "1a", 0.6167, 0.4812, 0.4133], ["Rh", "1a", 0.7158, 0.8616, 0.4289], ["Rh", "1a", 0.7749, 0.0567, 0.6861], ["Rh", "1a", 0.8627, 0.4326, 0.7136], ["Rh", "1a", 0.9079, 0.6317, 0.9786], ["Pt", "1a", 0.0524, 0.1908, 0.2651], ["Pt", "1a", 0.3312, 0.3377, 0.832], ["Pt", "1a", 0.4286, 0.7145, 0.867], ["Pt", "1a", 0.5807, 0.2891, 0.1454]], "relaxed_in": "r²SCAN", "starting_structure": "a calculated one from the Alexandria database"}, "ground_state": {"method": "r²SCAN", "program": "our DFT code", "energy_above_hull_meV_per_atom": 71, "magnetic_order": "none"}, "run_times": {"this_property": ["Our DFT code, r²SCAN single point with Bader charges (14 atoms, 490 k-points): 2.4 min on 16 vCPUs (Intel Xeon)."]}}